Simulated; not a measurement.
{"formula": "Rb5PuO6", "space_group": "C2/m", "property": "refractive index and optical absorption", "method": {"name": "r²SCAN by independent particles, moved to HSE06's gap, without excitons, local fields, phonons or spin–orbit coupling", "program": "dft", "known_error": "We have no test on magnets, and in our tests on 54 other crystals with direct gaps over 1.2 eV, it missed the refractive index measured below the gap by 3% on average."}, "notes": ["In a magnet one shift for all transitions is crude, and those within an ion's own shell, which colour many such crystals, are missing. With Pu, spin–orbit coupling could lower the edge by anything from almost nothing to about 1.2 eV, and no value from this spectrum is corrected for that. If p, d or f levels of Pu form a band edge, spin–orbit coupling mixes them, which can brighten a weak or forbidden transition, though not one that parity forbids. r²SCAN misplaces the f levels of Pu, so the transitions from or to them are unreliable.", "Spin–orbit coupling, which is left out, splits a partly filled f shell, and may change the gap and this spectrum markedly.", "The onsets share the error of HSE06's gap. We have no test on such magnets, and in our tests on four magnetic dioxides of actinides HSE06 missed the measured gap by 0.3 eV on average.", "Coordinates of k are in the reciprocal axes of the conventional cell.", "The remaining notes are on the crystal's structure and ground state.", "A partly filled 5f shell has several states in r²SCAN, and a calculation can end in one that is up to 0.1 eV per atom above the lowest, with another gap and another ranking of the magnetic orders.", "r²SCAN puts the filled 5f levels of plutonium too high and the empty ones too low, so the real gap may be much wider than r²SCAN's, as it was by 1.5 to 2 eV in our tests of three dioxides.", "With spin–orbit coupling a gap in r²SCAN is usually too narrow, so it needn't be nearer the real one than the gap without.", "r²SCAN can choose the wrong magnetic order, or give one to a crystal that really has none."], "caution": "The crystal's structure or ground state is in some doubt; see the notes after the results.", "values": {"refractive_index_at_long_wavelengths": 1.86, "electronic_permittivity": 3.47, "refractive_index_at_589_nm": 1.93, "refractive_index_at_589_nm_by_polarisation": {"at 8° from a": 1.92, "along b": 1.93, "nearly perpendicular to the ab plane": 1.95}, "birefringence_at_long_wavelengths": 0.019, "birefringence_at_589_nm": 0.023, "abbe_number": 14, "onset_of_direct_absorption_at_1_per_μm_eV": 3.52, "onset_above_band_gap_eV": 0.06, "onset_of_direct_absorption_at_10_per_μm_eV": 3.58, "direct_absorption_at_589_nm_per_μm": 0, "efficiency_of_an_ideal_solar_cell_0.5_μm_thick_by_direct_absorption_percent": 1.2}, "structure": {"cell": {"a": 6.796, "b": 11.622, "c": 6.585, "beta": 110.39}, "sites": [["Rb", "2a", 0, 0, 0], ["Rb", "4g", 0, 0.3311, 0], ["Rb", "4h", 0, 0.1658, 0.5], ["Pu", "2d", 0, 0.5, 0.5], ["O", "4i", 0.3222, 0, 0.6897], ["O", "8j", 0.1856, 0.3772, 0.6917]], "relaxed_in": "r²SCAN", "starting_structure": "a calculated one from the Alexandria database"}, "ground_state": {"method": "r²SCAN", "program": "dft", "energy_above_hull_meV_per_atom": 0, "magnetic_order": "ferromagnetic", "kind_of_order_is_decided_in_this_method": false}, "notes_on_the_results": {"notes": ["Every transition is moved up by 1.09 eV, which makes the least direct gap 3.48 eV, as in HSE06. That is also its band gap, to within 0.02 eV.", "The transition across r²SCAN's least direct gap, at the zone-boundary point k = (0, 1, 0), is forbidden or nearly so: its Kane energy 2|p|²/m is under 0.01 eV. The first transition at that point whose mean Kane energy is 1 eV or more lies 2.21 eV higher.", "The polarisations' onsets lie close together: their spread, from where one reaches 1 per μm to where all do, is 0.04 eV.", "Up to 10 eV, the mean ε₂, smoothed by 0.1 eV, has 6 peaks, of which the lowest in energy and the most prominent are 3.5 at 3.9 eV, 5.4 at 6.0 eV, 5.8 at 6.9 eV and 3.0 at 7.8 eV.", "The remaining notes are on the crystal's structure and ground state.", "The ground state's moments on plutonium are the spins alone, without the orbital moments that spin–orbit coupling brings. The real moments on plutonium, and their order, may be quite different, or they may vanish.", "The magnetic order is undecided, since the lowest states are too close to rank with confidence."]}, "run_times": {"this_property": ["HSE06 single point with band energies, 2 runs (12 atoms, 30 k-points, bands at 7 k-points, spin-polarised): 3.6 to 3.7 min each on 16 vCPUs (Intel Xeon).", "PBEsol+U single point, 2 runs (12 atoms, 18 k-points, spin-polarised): 7 to 8 s each on 4 vCPUs.", "PBEsol+U search for the lowest filling of the orbitals (12 atoms, 18 k-points, spin-polarised, light settings): 86 s on 4 vCPUs (AMD EPYC).", "r²SCAN single point with independent-particle optics, 2 runs (12 atoms, 192 k-points, spin-polarised): 55 s (1 k-point for the optics, 32 empty bands) and 3.8 min (60 empty bands, k·p interpolation between the k-points) on 16 vCPUs (Intel Xeon).", "Together these used 3.3 vCPU-hours."]}}